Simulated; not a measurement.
{"formula": "SrAg5In2", "space_group": "Immm", "property": "electric field gradients and quadrupole couplings", "method": {"name": "r²SCAN", "program": "dft", "known_error": "In our tests on 74 crystals, 83 quadrupole couplings of various elements lay typically 10% from the measured ones, and within 25% four times in five, though small ones can be far off."}, "notes": ["The gradients are for atoms at rest. Vzz is the tensor's principal value of largest size. A coupling is the size of eQVzz/h, for the isotope's tabulated quadrupole moment Q (Stone, IAEA, INDC(NDS)-0833, 2021). A site's number counts its element's sites in the structure's order.", "Spin–orbit coupling is left out, which can move the gradients at and beside In. In our tests it moved some heavy elements' by next to nothing, and Bi's in Bi₂Se₃ by over half."], "caution": "Some of these results are doubtful; see the notes after them.", "structure": {"cell": {"a": 4.24, "b": 7.546, "c": 11.431}, "sites": [["Sr", "2a", 0, 0, 0], ["Ag", "2d", 0.5, 0, 0.5], ["Ag", "8l", 0, 0.187, 0.3749], ["In", "4j", 0.5, 0, 0.25]], "relaxed_in": "r²SCAN", "starting_structure": "a calculated one from the Alexandria database"}, "values": {"sites": {"Sr": {"Vzz_1e21_V_per_m2": -2.99, "asymmetry": 0.73, "isotope": "87Sr", "quadrupole_coupling_size_MHz": 22.1, "highest_NQR_line_MHz": 3.51}, "Ag1": {"Vzz_1e21_V_per_m2": 5.26, "asymmetry": 0.74}, "Ag2": {"Vzz_1e21_V_per_m2": -4.4, "asymmetry": 0.35}, "In": {"Vzz_1e21_V_per_m2": -11.5, "asymmetry": 0.57, "Vzz_axis": "along c (towards a neighbouring Ag)", "isotope": "115In", "quadrupole_coupling_size_MHz": 214, "highest_NQR_line_MHz": 34.7}}}, "ground_state": {"method": "r²SCAN", "program": "dft", "energy_above_hull_meV_per_atom": 82, "magnetic_order": "none"}, "notes_on_the_results": {"notes": ["By Löwdin's projections, In's p orbital along the axis of Vzz holds 0.99 electrons, and the two across it 0.75 each on average. These counts move charge from anions to cations, so they compare only between sites with like neighbours, and to about 0.03 electron. In our tests such counts followed large changes of a gradient, but not always those of about 10%.", "At Sr, Ag1 and Ag2, a coarser mesh of k-points may change the gradient by up to a quarter, or by 0.04 × 10²¹ V/m² where it is small."]}, "run_times": {"this_property": ["r²SCAN single point with electric field gradients, 2 runs (8 atoms): 11 s (1,080 k-points) and 22 s (2,304 k-points) on 16 vCPUs.", "r²SCAN single point (8 atoms, 540 k-points): 23 s on 4 vCPUs (AMD EPYC).", "Together these used 10 vCPU-minutes."]}}